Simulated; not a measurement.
{"formula": "Ba6Sn2N", "space_group": "P2_1/c", "property": "band gap and magnetic moments under pressure", "method": {"name": "r²SCAN, from cells of slightly less and more volume with the shape and atoms relaxed, at 0 K", "program": "dft", "known_error": "In our tests of r²SCAN on nine mostly stiff crystals without moments, the gap's dE/d ln V was on average 1.0 eV from the measured one and its dE/dP 7 meV per GPa, though a soft crystal's error per GPa can be many times that, and those tests say nothing of a magnet's slopes."}, "notes": ["The slopes leave out spin–orbit coupling, which can change them.", "The remaining notes are on the crystal's structure and ground state.", "r²SCAN can choose the wrong magnetic order, or give one to a crystal that really has none."], "caution": "The crystal's structure or ground state is in some doubt; see the notes after the results.", "structure": {"cell": {"a": 7.964, "b": 7.929, "c": 13.79, "beta": 125.28}, "sites": [["Ba", "4e", 0.1751, 0.0053, 0.2371], ["Ba", "4e", 0.2401, 0.7339, 0.031], ["Ba", "4e", 0.2973, 0.211, 0.0332], ["Sn", "4e", 0.2554, 0.023, 0.7496], ["N", "2a", 0, 0, 0]], "relaxed_in": "r²SCAN", "starting_structure": "a calculated one from the Alexandria database"}, "values": {"gap_slope_with_pressure_meV_per_GPa": -247, "gap_slope_with_log_volume_eV": 4.72, "least_direct_gap_slope_with_log_volume_eV": 4.68, "log_moment_slope_with_log_volume": 0.06, "hydrostatic_bulk_modulus_GPa": 19.1}, "ground_state": {"method": "r²SCAN", "program": "dft", "energy_above_hull_meV_per_atom": 0, "band_gap_eV": 0.32, "band_gap_with_spin_orbit_eV": 0.25, "magnetic_order": "ferromagnetic", "kind_of_order_is_decided_in_this_method": false}, "notes_on_the_results": {"notes": ["With 1% less and more volume (steps of 0.01 in ln V), and the shape and atoms relaxed, in the same magnetic order, the pressure changes by +0.20 and −0.18 GPa, which is a bulk modulus of 19.1 GPa. Each 1% of volume changes a by 0.24%, b by 0.42% and c by 0.30%, and the angles too.", "The r²SCAN gap changes by −46 meV when squeezed and by +49 meV when stretched, so dE/d ln V is 4.72 eV and dE/dP is −247.1 meV per GPa.", "The least direct gap changes by −46 meV when squeezed and by +48 meV when stretched, so its dE/d ln V is 4.68 eV and its dE/dP is −244.9 meV per GPa.", "The integral of the spin density's size, which is 0.11 μB per atom, changes by −0.06% when squeezed and by +0.07% when stretched, so d ln m/d ln V is 0.06. The net moment doesn't change.", "The remaining notes are on the crystal's structure and ground state.", "The magnetic order is undecided, since a rougher run with opposed spins, which are slight within the atomic spheres, ended near or below parallel spins and wasn't followed up.", "In r²SCAN, a gap as narrow as this crystal's is often half the real one, or less."]}, "run_times": {"this_property": ["r²SCAN relaxation in a fixed cell, 9 runs (18 atoms, 60 k-points, spin-polarised): from 29 s (1 step) to 82 s (4 steps) on 16 vCPUs, summing to 8.9 min.", "r²SCAN single point with band energies, 3 runs (18 atoms, 60 k-points, bands at 47 k-points, spin-polarised): 33 to 46 s each on 16 vCPUs (AMD EPYC), summing to 2.0 min.", "Together these used 2.9 vCPU-hours."]}}